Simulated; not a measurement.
{"formula": "ThSi2", "space_group": "P6/mmm", "property": "relaxed structure and ground state", "method": {"name": "optB86b-vdW", "program": "VASP 6.6.1", "in_general": "The crystal is relaxed with density functional theory in VASP, a plane-wave PAW code, using optB86b-vdW, a nonlocal van der Waals functional, with spin. DFT starts from a learned potential's guess (PET-MAD or PET-OMat) where that lies near the starting structure, and from the starting structure too where the guess goes far. A few collinear magnetic orders are tried wherever a moment survives, and the relaxation keeps the starting symmetry unless such an order lowers it. All this is at 0 K, for perfectly ordered crystals, without zero-point energy, spin–orbit coupling or a Hubbard U. VASP gives the energies, forces and stresses, and our own optimiser moves the atoms and the cell, with the stress corrected for the finite cutoff.", "caveats": ["Real samples usually lack some of their Si. This is the ideal structure, with none missing."]}, "notes": ["Thorium has no stable isotope, so this crystal is radioactive."], "structure": {"cell": {"a": 4.125, "c": 4.143}, "sites": [["Th", "1a", 0, 0, 0], ["Si", "2d", "1/3", "2/3", 0.5]], "relaxed_in": "optB86b-vdW", "starting_structure": "a measured one from the Crystallography Open Database", "before_relaxation": {"space_group": "P6/mmm", "cell": {"a": 4.136, "c": 4.126}, "sites": [["Th", "1a", 0, 0, 0], ["Si", "2d", "1/3", "2/3", 0.5]]}}, "values": {"volume_Å3_per_atom": 20.35, "density_g_per_cm3": 7.84, "formation_energy_eV_per_atom": -0.615, "band_gap_eV": 0.0, "magnetic_order": "none"}, "measured": ["Measured at an unlisted temperature: a = 4.136 Å and c = 4.126 Å (Brown, Acta Crystallographica 14, 860, 1961; COD 2310354). The relaxed volume is 0.1% smaller."], "notes_on_the_results": {"notes": ["Relaxed ThSi₂: space group P6/mmm, 3 atoms in the primitive cell, 20.35 Å³ per atom, 7.84 g/cm³", "Neighbours: Th has 12 Si at 3.16 Å. Si has 3 Si at 2.38 Å and 6 Th at 3.16 Å.", "Formation energy: −0.615 eV per atom, from fcc Th (space group Fm-3m) and Si (space group Fd-3m).", "Magnetism: no moments. No lower state came from starting with parallel spins.", "Band gap (optB86b-vdW): none, so it is a metal. The density of states at the Fermi level, averaged over about 0.1 eV, is 0.47 per eV per atom."]}, "run_times": {"this_calculation": ["VASP, optB86b-vdW single point, 3 runs (3 atoms, light settings): from 13 s (5×5×5 k-mesh, spin-polarised) to 21 s (8×8×8 k-mesh, spin-polarised) on 16 vCPUs, summing to 49 s.", "The learned potential PET-OMat, finite-difference Hessian to precondition DFT's relaxation, 2 runs (3 atoms): 7 s each on 4 vCPUs (Intel Xeon).", "VASP, optB86b-vdW relaxation, 2 runs (3 atoms): 70 s (392 k-points, 4 steps) and 97 s (13×13×13 k-mesh, 3 steps) on 16 vCPUs (AMD EPYC).", "VASP, optB86b-vdW single point with band energies (3 atoms, 10×10×10 k-mesh, bands at 171 k-points): 31 s on 16 vCPUs (AMD EPYC).", "Together these used 67 vCPU-minutes."]}}